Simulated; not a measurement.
{"formula": "LaCoSb2", "space_group": "I4/mmm", "property": "Bader charges", "method": {"name": "r²SCAN, with Bader's analysis of the density", "program": "our DFT code", "known_error": "In our tests on over 100 crystals, our DFT code's and VASP's mean charges of an element differed by 0.01 e in the median, and by about 0.3 e at most, in perchlorates, where our DFT code's match a calculation with all the electrons."}, "notes": ["Sites are numbered by element in the order of the structure's list, and are given only where an element's atoms differ by 0.05 e or more.", "A range is over the atoms of one site, which the magnetic order or its distortion makes unlike.", "A Bader charge is not an oxidation state: in a salt it's usually smaller, and in an alloy it also counts how the atoms share the space.", "Our own script averages the atoms' charges, and gives any maximum of the density on a bond between two like atoms of a non-metal or metalloid to those atoms.", "Electrons between the atoms, as in an electride, count as an atom's unless the density has a maximum there.", "The values leave out spin–orbit coupling.", "The remaining notes are on the crystal's structure and ground state.", "r²SCAN puts the magnetic metals Cr, Fe and Co too low in energy beside many of their compounds, so one that has been made can seem unstable, most of all where that element is among its competing phases.", "r²SCAN can give a metal moments that are too large, or that the real one lacks, and can choose the wrong order."], "caution": "The crystal's structure or ground state is in some doubt; see the notes after the results.", "values": {"mean_charges_e": {"La": 1.52, "Co": -0.2, "Sb": -0.66}, "charges_of_unlike_sites_e": {"Sb1": -0.6, "Sb2": {"from": -0.75, "to": -0.69}}, "mean_basin_volumes_Å3": {"La": 22.6, "Co": 14.8, "Sb": 30.8}}, "structure": {"cell": {"a": 4.437, "c": 20.13}, "sites": [["La", "4e", 0, 0, 0.1294], ["Co", "4d", 0, 0.5, 0.25], ["Sb", "4c", 0, 0.5, 0], ["Sb", "4e", 0, 0, 0.3135]], "relaxed_in": "r²SCAN", "starting_structure": "a calculated one from the Alexandria database"}, "ground_state": {"method": "r²SCAN", "program": "our DFT code", "energy_above_hull_meV_per_atom": 95, "magnetic_order": "antiferromagnetic"}, "notes_on_the_results": {"notes": ["The remaining notes are on the crystal's structure and ground state.", "Another structure of this formula, one from the Materials Project in space group P4/nmm, lies 5 meV per atom below the crystal.", "In its magnetic order, a distortion strains the crystal by up to 0.3% and shifts atoms by up to 0.04 Å, which is averaged out in the structure that is given."]}, "run_times": {"this_property": ["Our DFT code, r²SCAN single point with Bader charges (32 atoms, 128 k-points, spin-polarised): 4.0 min on 16 vCPUs (Intel Xeon)."]}}